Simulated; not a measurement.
{"formula": "Cr2(SO4)3", "space_group": "R-3", "property": "relaxed structure and ground state", "method": {"name": "r²SCAN", "program": "ABINIT 10.8.3", "in_general": "The crystal is relaxed with density functional theory in ABINIT, a plane-wave PAW code, using r²SCAN, a meta-GGA functional, with spin. DFT starts from a learned potential's guess (PET-MAD or PET-OMat) where that lies near the starting structure, and from the starting structure too where the guess goes far. A few collinear magnetic orders are tried wherever a moment survives, and the relaxation keeps the starting symmetry unless such an order lowers it. All this is at 0 K, for perfectly ordered crystals, without zero-point energy, spin–orbit coupling, a Hubbard U or long-range dispersion forces. ABINIT's PAW files are the JTH set, which was made with PBE.", "caveats": ["With this program's PAW files, the formation energies of some oxides, nitrides and fluorides lay 0.04 to 0.07 eV per atom from another program's in tests."]}, "structure": {"cell": {"a": 8.137, "c": 22.078}, "sites": [["Cr", "6c", 0, 0, 0.144], ["Cr", "6c", 0, 0, 0.3484], ["S", "18f", 0.0023, 0.2904, 0.7493], ["O", "18f", 0.0093, 0.8031, 0.1926], ["O", "18f", 0.0359, 0.2063, 0.089], ["O", "18f", 0.0861, 0.2262, 0.7018], ["O", "18f", 0.0861, 0.2289, 0.3999]], "relaxed_in": "r²SCAN", "starting_structure": "a measured one from the Crystallography Open Database", "before_relaxation": {"space_group": "R-3", "cell": {"a": 8.124, "c": 21.944}, "sites": [["Cr", "6c", 0, 0, 0.1439], ["Cr", "6c", 0, 0, 0.3492], ["S", "18f", 0.0023, 0.2908, 0.7493], ["O", "18f", 0.0073, 0.8036, 0.1927], ["O", "18f", 0.0349, 0.2049, 0.0891], ["O", "18f", 0.0824, 0.2252, 0.7009], ["O", "18f", 0.0849, 0.2271, 0.4008]]}}, "values": {"volume_Å3_per_atom": 12.41, "density_g_per_cm3": 3.09, "formation_energy_eV_per_atom": -1.705, "band_gap_eV": 2.79, "least_direct_gap_eV": 2.79, "magnetic_order": "ferromagnetic", "net_spin_moment_μB_per_formula_unit": 6.0, "largest_atomic_spin_moment_μB": 2.41}, "measured": ["Measured at an unlisted temperature: a = 8.124 Å and c = 21.944 Å (Zeitschrift für Kristallographie 204, 57, 1993; COD 9011500). The relaxed volume is 0.9% larger. In the measured cell, the relaxed fractional coordinates put every atom within 0.04 Å of its measured place."], "notes_on_the_results": {"notes": ["Relaxed Cr₂(SO₄)₃: space group R-3, 34 atoms in the primitive cell, 12.41 Å³ per atom, 3.09 g/cm³", "Neighbours: Cr1 and Cr2 have 6 O at 1.95 to 1.99 Å [CrO₆ octahedron, angles 84 to 97°]. S has 4 O (3 at 1.47 and 1 at 1.48 Å). O1, O2, O3 and O4 have 1 S at 1.47 to 1.48 Å and 1 Cr at 1.95 to 1.99 Å (S–O–Cr 136 to 152°).", "Formation energy: −1.705 eV per atom, from antiferromagnetic bcc Cr (space group Im-3m), orthorhombic S₈ (space group Fddd) and O₂ molecules.", "Magnetism: undecided, since the lowest states are too close to rank with confidence. One has opposed spins and no net moment, and the results here are for another, which is ferromagnetic, with a net moment of 6.00 μB per formula unit (μ₀M = 0.331 T). The moments within atomic spheres, whose radii are about 0.4 of each atom's shortest bond and so grow with it, are Cr1 2.41, Cr2 2.41 μB.", "No state is clearly lower than this one, of those found from 13 collinear starts. On the structure relaxed from parallel spins, rougher runs with fewer k-points give the states these energies in meV per Cr, by the share of pairs that are opposed: all of Cr1–Cr2 at 4.51 Å, 2/3 of Cr2–Cr2 at 4.74 Å and 2/3 of Cr1–Cr1 at 4.80 Å, −9.5; all of Cr1–Cr2 at 4.51 Å, 2/3 of Cr2–Cr2 at 4.74 Å and 1/3 of Cr1–Cr1 at 4.80 Å, −6.8; all of Cr1–Cr2 at 4.51 Å, 1/3 of Cr2–Cr2 at 4.74 Å and 2/3 of Cr1–Cr1 at 4.80 Å, −6.4; parallel, 0. With the full k-points, and relaxed only where that promised a gain, the best other state lies 1.6 meV per Cr lower. That is within these runs' error, and here parallel spins are shown. The gap depends on the order: in r²SCAN and on the same k-points, the other state, with opposed spins and no net moment, has a gap that is 0.11 eV wider. The list leaves out further states, from −5.1 up.", "Band gap (r²SCAN): 2.79 eV, direct, at a point near k = (0, 0.33, 0.67). Both edges belong to the majority spin. The valence bands are as high at the zone-boundary point k = (0.5, 0, 0.5), to within 0.01 eV. The conduction bands are as low at Γ, to within 0.01 eV. Here k is in the reciprocal axes of the conventional cell."]}, "run_times": {"this_calculation": ["The learned potential PET-OMat, first guess at the structure, which DFT may not use (34 atoms): 10 s on 4 vCPUs (AMD EPYC).", "ABINIT, r²SCAN single point, 18 runs: from 9.6 min (34 atoms, 16 k-points, spin-polarised, light settings) to 2.4 h (68 atoms, 32 k-points, spin-polarised) on 16 vCPUs, summing to 13 h.", "The learned potential PET-OMat, finite-difference Hessian to precondition DFT's relaxation (34 atoms): 10 s on 4 vCPUs (AMD EPYC).", "ABINIT, r²SCAN relaxation (34 atoms, 16 k-points, spin-polarised, 6 steps): 2.7 h on 16 vCPUs (AMD EPYC).", "ABINIT, r²SCAN single point with band energies (34 atoms, 4×4×4 k-mesh, bands at 114 k-points, spin-polarised): 2.7 h on 16 vCPUs (AMD EPYC).", "Together these used 299 vCPU-hours."]}}